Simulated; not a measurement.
{"formula": "Ca2MgNi2", "space_group": "Immm", "property": "electric field gradients and quadrupole couplings", "method": {"name": "r²SCAN", "program": "our DFT code", "known_error": "In our tests on 74 crystals, 83 quadrupole couplings of various elements lay typically 10% from the measured ones, and within 25% four times in five, though small ones can be far off."}, "notes": ["The gradients are for atoms at rest. Vzz is the tensor's principal value of largest size. A coupling is the size of eQVzz/h, for the isotope's tabulated quadrupole moment Q (Stone, IAEA, INDC(NDS)-0833, 2021).", "The gradient at Ni is less sure than the known error says. In our repeats of gradients over 0.3 × 10²¹ V/m² that passed our other checks, our DFT code's and VASP's sizes differed by over a quarter at 17 of 48 sites of Ni and 12 of 44 of Ir, against 4% of all others."], "caution": "Some of these results are doubtful; see the notes after them.", "values": {"sites": {"Ca": {"Vzz_1e21_V_per_m2": 2.04, "asymmetry": 0.92, "isotope": "43Ca", "quadrupole_coupling_size_MHz": 2.01, "highest_NQR_line_MHz": 0.392}, "Mg": {"Vzz_1e21_V_per_m2": 1.97, "asymmetry": 0.54, "Vzz_axis": "along c", "isotope": "25Mg", "quadrupole_coupling_size_MHz": 9.48, "highest_NQR_line_MHz": 2.7}, "Ni": {"Vzz_1e21_V_per_m2": 1.08, "asymmetry": 0.56, "isotope": "61Ni", "quadrupole_coupling_size_MHz": 4.23, "highest_NQR_line_MHz": 2.22}}}, "structure": {"cell": {"a": 4.168, "b": 5.65, "c": 8.873}, "sites": [["Ca", "4i", 0, 0, 0.2982], ["Mg", "2b", 0, 0.5, 0.5], ["Ni", "4g", 0, 0.2927, 0]], "relaxed_in": "r²SCAN", "starting_structure": "a calculated one from the Open Quantum Materials Database"}, "ground_state": {"method": "r²SCAN", "program": "our DFT code", "energy_above_hull_meV_per_atom": 39, "magnetic_order": "none"}, "notes_on_the_results": {"notes": ["At Ca and Ni, a coarser mesh of k-points may change the gradient by up to a quarter, or by 0.04 × 10²¹ V/m² where it is small.", "Where the asymmetry is near 1, Vzz's sign and axis say little."]}, "run_times": {"this_property": ["Our DFT code, r²SCAN single point with electric field gradients (5 atoms, 4,000 k-points): 17 s on 16 vCPUs (AMD EPYC).", "Our DFT code, r²SCAN single point with electric field gradients (5 atoms, 1,944 k-points): 48 s on 4 vCPUs (AMD EPYC).", "Together these used 7.7 vCPU-minutes."]}}